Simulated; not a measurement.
{"formula": "NiCu2Zn", "space_group": "P4/mmm", "property": "Seebeck coefficient against doping and temperature", "of": {"carriers": "holes"}, "method": {"name": "Boltzmann equation at a constant relaxation time, on r²SCAN's bands with spin–orbit coupling", "program": "The DFT code and BoltzTraP2 26.3.1", "known_error": "In our tests on six undoped semimetals at 300 K, it had the wrong sign in four, and missed the measured coefficients by 9 to 177 μV/K. In later tests with the DFT code on ScAs and WSi₂, whose bands overlap by over 1 eV, it had the right signs, and missed their small coefficients by up to 7 μV/K. Our only test on a doped crystal whose bands overlap by over 0.1 eV in r²SCAN was Cu₃SbSe₄, which is really a semiconductor, and there it missed measured coefficients by up to 340 μV/K."}, "notes": ["Each mass is that of one parabolic band with as many holes and the same conductivity or Seebeck coefficient. Those are of the holes alone, and count the undoped crystal's own among them.", "The values without an axis are for grains of all orientations side by side.", "While one sign of carrier conducts, the coefficient depends on how the relaxation time changes with energy, and not on its length. The second set of values has scattering in proportion to the density of states, which in doped crystals missed measurements by more, nearly always falling short, and sometimes had the wrong sign. Among undoped semimetals it had the measured sign in CoSi, NbP, NbAs, TaAs and ScAs, but on r²SCAN's bands not in Fe₂VAl.", "Doping only moves the Fermi level in the static crystal's bands, which is crude at 10²¹ per cm³. Phonon drag and polarons are left out, and whether the crystal can be so doped or so heated isn't calculated."], "caution": "Some of these results are doubtful; see the notes after them.", "values": {"seebeck_coefficient_microvolt_per_K": null}, "structure": {"cell": {"a": 3.543, "c": 3.665}, "sites": [["Ni", "1a", 0, 0, 0], ["Cu", "2e", 0, 0.5, 0.5], ["Zn", "1c", 0.5, 0.5, 0]], "relaxed_in": "r²SCAN", "starting_structure": "a measured one from the Crystallography Open Database"}, "ground_state": {"method": "r²SCAN", "program": "dft", "energy_above_hull_meV_per_atom": 6, "magnetic_order": "none"}, "notes_on_the_results": {"notes": ["The interpolation misses further points by about 22 meV, which is more than our check allows. So the figures are only a guide, and aren't counted as this crystal's values.", "The undoped crystal's own electrons and holes change the coefficient by 10 μV/K or more up to 10²¹ per cm³ at 300 K, up to 10²¹ at 600 K and up to 10²¹ at 900 K, and the second set's often at heavier doping and lower temperature too. Those values, of which some even have their sign reversed, hang on the overlap, and on giving electrons and holes the same relaxation time.", "The bands have an overlap of 1.99 eV, against an overlap of 1.96 eV without spin–orbit coupling. A narrow gap or an overlap can change much with the method, and these results with it.", "Within 0.3 eV of their top, the valence bands have maxima at a point near k = (0.08, 0.08, 0) (4 valleys). Here k is in the reciprocal axes of the conventional cell. Valleys with a barrier of under 15 meV between them count as one.", "BoltzTraP2 interpolated the bands from 655 k-points that symmetry leaves distinct, and misses further points in and around the overlap by about 22 meV.", "If the real crystal has a gap, even HSE06 may leave it too narrow or closed, since the structure was relaxed without one, which can move the bonds that set it.", "The undoped values hang on the overlap, and the coefficient above all on the assumption that electrons and holes have the same relaxation time.", "No doping that was calculated gives the coefficient the carriers' own sign, so they have no power factor."]}, "run_times": {"this_property": ["r²SCAN+SOC single point with band energies, 2 runs (4 atoms, 1,024 k-points): 18 s (bands at 53 k-points) and 22 s (bands at 90 k-points) on 4 vCPUs (AMD EPYC).", "r²SCAN+SOC single point with band energies, 2 runs (4 atoms, 1,024 k-points): 14 s (bands at 295 k-points) and 16 s (bands at 257 k-points) on 16 vCPUs (AMD EPYC).", "BoltzTraP2, band interpolation and Boltzmann transport (4 atoms, 10 bands, 655 irreducible k-points): 62 s on 4 vCPUs (Intel Xeon).", "BoltzTraP2, band interpolation and search for valleys (4 atoms, 10 bands, 655 irreducible k-points): 46 s on 4 vCPUs (Intel Xeon).", "Together these used 18 vCPU-minutes."]}}